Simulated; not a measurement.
{"step": "Al(CH3CH(CH2)CH3)3Cl* + ZrCp2Cl* → Zr(CH3CH(CH2)CH3)Cp2Cl* + Al(CH3CH(CH2)CH3)2Cl*", "abbreviations": {"CH3CH(CH2)CH3": "isobutyl, C4H9", "Cp": "cyclopentadienyl, C5H5"}, "face": "D0₂₃-ZrAl₃(110)", "about": "Part of a network of reactions for the thermal atomic layer deposition of ZrAl3 on itself. The slab was cut from the crystal at rev-vdW-DF2's lattice (a = 4.007, c = 17.296 Å), and is 8.6 Å thick, with its lowest 57% of atoms held and Al outermost. In rev-vdW-DF2 it had the lowest surface energy of 26 endings of 5 low-index faces that aren't polar, each in its smallest cell, at chemical potentials midway between those of the film's equilibria with its two neighbouring solids. In rev-vdW-DF2's tests of this slab with Cl, CO and an adatom, a finer k-mesh than the energies' moved an energy of adsorption by up to 0.03 eV (1.9%), a wider cell (where the site was the same) by 0.01 eV (0.7%), and more held layers by 0.05 eV (3.6%), where the percentages are of those energies' mean size. The film is taken to be this form of the crystal, though it may grow in another, or be amorphous.", "method": "Plane-wave PAW DFT in our DFT code. rev-vdW-DF2 made the structures and vibrations, from starts that learned potentials proposed, and r²SCAN+rVV10, optB88-vdW and RPBE are single points on those structures. optB88-vdW is close kin to rev-vdW-DF2, so their agreement shows little, and RPBE has no dispersion, so it binds large fragments too weakly. A star marks what is adsorbed. Each fragment is alone in its cell on a clean face, where a film that grows is crowded and rough. Energies are electronic, with no zero-point energy unless they say so. The slab is Al110Zr30, with its lowest 80 atoms held, in a cell of 2.45 nm² by 30 Å, with a dipole correction. Its k-mesh is 2×2 shifted for structures and 2×2 shifted for energies, which are extrapolated from a Gaussian smearing of 0.2 eV. Each energy had a search for lower electronic states. rev-vdW-DF2's also tested for a magnet, and the other methods have spin only where it found one. Wavenumbers are with the slab held still, so by the reduced mass the stretch of a bond to one of its atoms is too low, by up to about half where that atom is much the lighter. Reactants and products are each at their lowest found, and apart, from runs that aren't among those timed here. Atoms count as bonded within 1.22 times the sum of their covalent radii plus 0.1 Å, and hollows of different stacking aren't told apart.", "search": "The learned potential PET-MAD began 18 scans and 40 guesses with the bonds half made, and refined the lowest, which it also tried at 24 other places. Another learned potential climbed from 32 copies of the lowest tops. DFT tried 2 of the lowest paths, and a lower one may exist. Moves between sites and conformers are taken to be faster than the step. One calculator jumped between all these structures, which is the likely cause of any warning on its trajectory's energy.", "known_errors": ["Against 15 barriers of small molecules on Ru, Rh, Ir and NiAl, derived from measurements (three are those of functionals that match molecular beams, one of them RPBE), the mean absolute error was 0.41 eV (46% of the mean size) in rev-vdW-DF2, 0.50 (55%) in r²SCAN+rVV10, 0.35 (39%) in optB88-vdW and 0.16 (18%) in RPBE. On average rev-vdW-DF2 put the 7 from the gas 0.56 eV (77%) too low, the 5 splittings on the surface 0.29 eV (31%) too low and the 3 recombinations 0.28 eV (22%) too high. In rev-vdW-DF2, 29 differences between them of over 0.2 eV (0.87 on average) were 58% off, and 86% had the right sign. So rev-vdW-DF2 missed our pass mark (0.2 eV and 25%, with differences under 50% off and 85% right in sign). RPBE met it. Trends between faces are barely tested. No measured case had a halogen, a precursor or a large ligand, or was on Mo or a silicide.", "In all 26 whole reactions that were checked against tabulated enthalpies (of metal halides, carbonyls and RuO₄), all four methods put the way from the gaseous precursor to the film too far uphill, by a mean 1.6 to 1.9 eV a molecule (47% to 57% of the mean size). Their spread doesn't show this error, and how it's shared among the steps is unknown.", "A random 162 steps were searched again on PET-MAD alone, about three times as hard and from another seed. In rev-vdW-DF2 its top was over 0.1 eV lower (about 14% of a typical barrier) in 24, and that much higher in 11. Only 10 of the lower ones were converged saddles that lead to the products, and those were at most 0.5 eV lower.", "As a test of the program alone, VASP made r²SCAN+rVV10 single points on the same structures for 1099 steps of smaller fragments without spin. Its barriers differed from our DFT code's by a mean 0.004 eV (0.6% of their mean size), and by at most 0.03."], "outcome": "On the lowest proposed path DFT couldn't converge this step's saddle, so the barrier is only an estimate, which may be too high or too low. The top is no stationary point: DFT relaxed it with its reacting coordinates held where PET-MAD's path was highest, and with springs on any other bond within the adsorbate that was about to part. Its distances from the slab were held too, as a first relaxation slid away from that point or was otherwise unsound. ", "reaction_energy_eV": {"rev-vdW-DF2": 0.2, "r²SCAN+rVV10": 0.06, "optB88-vdW": 0.33, "RPBE": 0.25, "range": "0.27 eV, 129% of their mean size (0.27 eV without RPBE)", "signs": "agree"}, "in_rev-vdW-DF2": {"apart": {"Al(CH3CH(CH2)CH3)3Cl*": "C to 1 Al; Cl to 1 Al", "ZrCp2Cl*": "Zr to 1 Al; Cl to 1 Al", "Al(CH3CH(CH2)CH3)2Cl*": "Al to 3 Al and 1 Zr; C to 1 Al; Cl to 1 Al", "Zr(CH3CH(CH2)CH3)Cp2Cl*": "Cl to 1 Al"}, "at_the_top": {"bonds_to_the_slab_Å": {"Cl41–Al(s)": [2.58], "Cl63–Al(s)": [2.38]}, "own_bonds_Å": {"Al1–C2": 1.98, "C2–C5": 1.55, "C5–C7": 1.53, "C5–C11": 1.53, "Al1–C15": 1.98, "C15–C18": 1.55, "C18–C20": 1.53, "C18–C24": 1.53, "C28–C31": 1.54, "C31–C33": 1.53, "C31–C37": 1.53, "Al1–Cl41": 2.21, "C28–Zr42": 2.39, "Zr42–C43": 2.53, "Zr42–C45": 2.54, "C43–C45": 1.41, "Zr42–C47": 2.5, "C45–C47": 1.42, "Zr42–C49": 2.49, "C47–C49": 1.42, "Zr42–C51": 2.49, "C43–C51": 1.42, "C49–C51": 1.42, "Zr42–C53": 2.51, "Zr42–C55": 2.52, "C53–C55": 1.42, "Zr42–C57": 2.51, "C55–C57": 1.42, "Zr42–C59": 2.51, "C57–C59": 1.42, "Zr42–C61": 2.51, "C53–C61": 1.42, "C59–C61": 1.42, "Zr42–Cl63": 2.5}, "bader_charge_e": -0.46, "bader_charges_e": {"Al1": 2.18, "C2": -0.69, "C5": 0.08, "C7": 0.01, "C11": 0.02, "C15": -0.69, "C18": 0.09, "C20": 0.01, "C24": 0.01, "C28": -0.44, "C31": 0.09, "C33": 0.02, "C37": 0.01, "Cl41": -0.88, "Zr42": 1.96, "C43": -0.14, "C45": -0.12, "C47": -0.16, "C49": -0.14, "C51": -0.17, "C53": -0.16, "C55": -0.14, "C57": -0.15, "C59": -0.14, "C61": -0.14, "Cl63": -0.79}, "work_function_eV": {"clean": 4.21, "with_it": 3.21}, "largest_move_of_a_slab_atom_Å": 0.14, "wavenumbers_cm-1": "47i 16i 18 19 27 27 33 38 40 46 48 56 60 72 78 85 92 93 96 109 114 120 129 139 149 154 163 165 176 181 211 231 237 244 250 253 260 267 270 274 277 294 304 310 330 340 351 366 368 370 378 388 415 477 514 528 576 595 598 600 605 612 651 674 777 779 787 793 798 799 801 805 813 830 831 834 834 877 879 882 894 896 898 900 909 924 932 936 940 943 943 990 992 999 1005 1008 1010 1013 1020 1048 1054 1055 1057 1059 1089 1123 1125 1138 1157 1159 1163 1169 1176 1180 1188 1248 1250 1294 1297 1304 1310 1320 1324 1342 1343 1345 1353 1357 1360 1361 1363 1365 1369 1374 1391 1394 1418 1423 1424 1427 1429 1430 1431 1432 1436 1438 1441 1443 1443 1447 1452 1455 2848 2865 2870 2887 2892 2906 2907 2913 2916 2928 2931 2936 2945 2957 2970 2972 2974 2977 2978 2982 2987 2990 2992 2994 3005 3007 3018 3084 3116 3124 3131 3131 3142 3145 3153 3155 3181"}}, "run_times": ["a search for a fragment's poses with the learned potential PET-MAD (181 atoms): 1,992 s on 16 vCPUs (Intel Xeon).", "a search for a step's saddles with the learned potential PET-MAD (203 atoms): 6,491 s on 16 vCPUs (Intel Xeon).", "rev-vdW-DF2 search for a saddle and its ends in our DFT code, with the learned potential PET-MAD choosing the steps, 2 runs (203 atoms): 3,530 to 9,852 s each on 16 vCPUs (Intel Xeon).", "rev-vdW-DF2 relaxation of a slab in our DFT code (140 atoms): 65 s on 16 vCPUs (AMD EPYC).", "rev-vdW-DF2 single point on a slab in our DFT code, with a search for lower electronic states, 3 runs (140 to 203 atoms): 97 to 1,508 s each on 16 vCPUs (Intel Xeon).", "r²SCAN+rVV10 single point on a slab in our DFT code, with a search for lower electronic states, 2 runs (140 to 203 atoms): 175 to 266 s each on 16 vCPUs (AMD EPYC).", "optB88-vdW single point on a slab in our DFT code, with a search for lower electronic states, 2 runs (140 to 203 atoms): 56 to 68 s each on 16 vCPUs (AMD EPYC).", "RPBE single point on a slab in our DFT code, with a search for lower electronic states, 2 runs (140 to 203 atoms): 41 to 69 s each on 16 vCPUs (AMD EPYC).", "searches for saddles and their ends with a learned potential, and not DFT (203 atoms): 46 s on one shared H100.", "rev-vdW-DF2 relaxation of a held top in our DFT code, with the learned potential PET-MAD choosing the steps, 2 runs (203 atoms): 163 to 580 s each on 16 vCPUs (AMD EPYC, Intel Xeon).", "rev-vdW-DF2 force constants of an adsorbate by finite differences in our DFT code, 11 runs (203 atoms): 1,285 to 4,464 s each on 16 vCPUs (AMD EPYC, Intel Xeon)."]}